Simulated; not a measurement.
{"step": "HI* + O* → OH* + I*", "face": "Mo(321)", "about": "Part of a network of reactions for the thermal atomic layer deposition of Mo on itself. The slab was cut from the crystal at rev-vdW-DF2's lattice (a = 3.149 Å), and is 8.2 Å thick, with its lowest 45% of atoms held. It has narrow (110) terraces, between close-packed steps. In rev-vdW-DF2's tests of this slab with Cl, CO and an adatom, a finer k-mesh than the energies' moved an energy of adsorption by up to 0.02 eV (0.9%), a wider cell (where the site was the same) by 0.010 eV (0.5%), and more held layers by 0.007 eV (0.4%), where the percentages are of those energies' mean size.", "method": "Plane-wave PAW DFT in our DFT code. rev-vdW-DF2 made the structures and vibrations, from starts that learned potentials proposed, and r²SCAN+rVV10, optB88-vdW and RPBE are single points on those structures. optB88-vdW is close kin to rev-vdW-DF2, so their agreement shows little, and RPBE has no dispersion, so it binds large fragments too weakly. A star marks what is adsorbed. Each fragment is alone in its cell on a clean face, where a film that grows is crowded and rough. Energies are electronic, with no zero-point energy unless they say so. The slab is Mo66, with its lowest 30 atoms held, in a cell of 1.11 nm² by 25 Å, with a dipole correction. Its k-mesh is 2×2 shifted for structures and 3×3 for energies, which are extrapolated from a Gaussian smearing of 0.2 eV. Each energy had a search for lower electronic states. rev-vdW-DF2's also tested for a magnet, and the other methods have spin only where it found one. Wavenumbers are with the slab held still, so by the reduced mass the stretch of a bond to one of its atoms is too low, by up to about half where that atom is much the lighter. Reactants and products are each at their lowest found, and apart, from runs that aren't among those timed here. Atoms count as bonded within 1.22 times the sum of their covalent radii plus 0.1 Å, and hollows of different stacking aren't told apart.", "search": "The learned potential PET-MAD began 18 scans and 40 guesses with the bonds half made, and refined the lowest, which it also tried at 24 other places. Another learned potential climbed from 32 copies of the lowest tops. DFT tried 2 of the lowest paths, and a lower one may exist. Moves between sites and conformers are taken to be faster than the step. One calculator jumped between all these structures, which is the likely cause of any warning on its trajectory's energy.", "known_errors": ["Against 15 barriers of small molecules on Ru, Rh, Ir and NiAl, derived from measurements (three are those of functionals that match molecular beams, one of them RPBE), the mean absolute error was 0.41 eV (46% of the mean size) in rev-vdW-DF2, 0.50 (55%) in r²SCAN+rVV10, 0.35 (39%) in optB88-vdW and 0.16 (18%) in RPBE. On average rev-vdW-DF2 put the 7 from the gas 0.56 eV (77%) too low, the 5 splittings on the surface 0.29 eV (31%) too low and the 3 recombinations 0.28 eV (22%) too high. In rev-vdW-DF2, 29 differences between them of over 0.2 eV (0.87 on average) were 58% off, and 86% had the right sign. So rev-vdW-DF2 missed our pass mark (0.2 eV and 25%, with differences under 50% off and 85% right in sign). RPBE met it. Trends between faces are barely tested. No measured case had a halogen, a precursor or a large ligand, or was on Mo or a silicide.", "A random 162 steps were searched again on PET-MAD alone, about three times as hard and from another seed. In rev-vdW-DF2 its top was over 0.1 eV lower (about 14% of a typical barrier) in 24, and that much higher in 11. Only 10 of the lower ones were converged saddles that lead to the products, and those were at most 0.5 eV lower.", "As a test of the program alone, VASP made r²SCAN+rVV10 single points on the same structures for 1099 steps of smaller fragments without spin. Its barriers differed from our DFT code's by a mean 0.004 eV (0.6% of their mean size), and by at most 0.03."], "outcome": "The top is a saddle that was converged on DFT's forces, with a negative curvature along its mode. DFT relaxations from its two sides gave the structures before and after it. Those could stop at 0.05 eV/Å, so either may be a shelf and no true minimum.", "top_above_the_reactants_eV": {"rev-vdW-DF2": 0.04, "r²SCAN+rVV10": 0.07, "optB88-vdW": 0.03, "RPBE": 0.08, "range": "0.05 eV, of values near zero (0.04 eV without RPBE)"}, "reaction_energy_eV": {"rev-vdW-DF2": -1.69, "r²SCAN+rVV10": -1.9, "optB88-vdW": -1.69, "RPBE": -1.79, "range": "0.21 eV, 12% of their mean size (0.21 eV without RPBE)", "signs": "agree"}, "rates": {"about": "By transition-state theory, at kT/h over the highest in free energy of the top and the two sides, with no tunnelling, diffusion or count of equivalent paths. Where two fragments meet, a constant is per site, and is to be multiplied by both coverages. The adsorbate's atoms vibrate harmonically on a rigid slab, with imaginary modes and those under 50 cm⁻¹ raised to that, which understates the entropy of what is loosely bound.", "°C": [200, 300, 400], "forward": {"rev-vdW-DF2_zero_point_change_to_the_top_eV": -0.01, "rev-vdW-DF2_prefactor_over_the_top_at_300_°C_per_s": "4.1e+12", "log10_rate_constant_per_s": {"rev-vdW-DF2": [12.3, 12.4, 12.4], "r²SCAN+rVV10": [11.9, 12.1, 12.2], "optB88-vdW": [12.4, 12.4, 12.5], "RPBE": [11.9, 12.0, 12.1], "range": [0.5, 0.4, 0.4], "range_without_RPBE": [0.5, 0.3, 0.3]}}, "backward": {"rev-vdW-DF2_zero_point_change_to_the_top_eV": -0.15, "rev-vdW-DF2_prefactor_over_the_top_at_300_°C_per_s": "3.5e+12", "log10_rate_constant_per_s": {"rev-vdW-DF2": [-4.3, -1.3, 0.7], "r²SCAN+rVV10": [-6.9, -3.5, -1.1], "optB88-vdW": [-4.3, -1.4, 0.7], "RPBE": [-5.9, -2.7, -0.4], "range": [2.6, 2.2, 1.8], "range_without_RPBE": [2.6, 2.2, 1.8]}}}, "in_rev-vdW-DF2": {"apart": {"HI*": "I to 2 Mo", "O*": "O to 3 Mo", "I*": "I to 3 Mo", "OH*": "O to 2 Mo"}, "along_the_path": {"before": {"eV_against_the_top_on_the_structures_mesh": -0.05, "parting_I1–H2_Å": 1.72, "forming_H2–O3_Å": 2.69, "bonded": "I to 2 Mo; O to 2 Mo"}, "top": {"eV_against_the_top_on_the_structures_mesh": 0.0, "parting_I1–H2_Å": 1.72, "forming_H2–O3_Å": 1.9, "bonded": "I to 2 Mo; O to 2 Mo"}, "after": {"eV_against_the_top_on_the_structures_mesh": -1.52, "parting_I1–H2_Å": 3.72, "forming_H2–O3_Å": 0.97, "bonded": "I to 3 Mo; O to 2 Mo"}}, "at_the_top": {"bonds_to_the_slab_Å": {"I1–Mo(s)": [2.88, 2.89], "O3–Mo(s)": [1.93, 2.0]}, "own_bonds_Å": {"I1–H2": 1.72}, "bader_charge_e": -1.03, "bader_charges_e": {"I1": -0.03, "H2": 0.04, "O3": -1.04}, "work_function_eV": {"clean": 4.45, "with_it": 4.33}, "d_band_centre_of_the_bonded_atoms_when_clean_eV": -0.18, "largest_move_of_a_slab_atom_Å": 0.15, "wavenumbers_cm-1": "340i 57 71 98 288 341 516 573 1562", "structure_Å": "I1 0.00 0.00 1.71; H2 0.86 1.35 2.35; O3 1.65 2.85 1.49; Mo(s) -0.48 1.41 -0.76; Mo(s) 1.55 -0.51 -0.68; Mo(s) 0.58 3.74 0.15; Mo(s) 2.62 1.86 0.06"}}, "run_times": ["a search for a fragment's poses with the learned potential PET-MAD (68 atoms): 79 s on 16 vCPUs (AMD EPYC).", "a search for a step's saddles with the learned potential PET-MAD (69 atoms): 1,284 s on 16 vCPUs (AMD EPYC).", "rev-vdW-DF2 search for a saddle and its ends in our DFT code, with the learned potential PET-MAD choosing the steps (69 atoms): 526 s on 16 vCPUs (AMD EPYC).", "rev-vdW-DF2 relaxation of a slab in our DFT code (66 atoms): 29 s on 16 vCPUs (AMD EPYC).", "rev-vdW-DF2 single point on a slab in our DFT code, with a search for lower electronic states, 3 runs (66 to 69 atoms): 16 to 300 s each on 16 vCPUs (AMD EPYC).", "r²SCAN+rVV10 single point on a slab in our DFT code, with a search for lower electronic states, 2 runs (66 to 69 atoms): 117 to 180 s each on 16 vCPUs (AMD EPYC).", "optB88-vdW single point on a slab in our DFT code, with a search for lower electronic states, 2 runs (66 to 69 atoms): 36 to 49 s each on 16 vCPUs (AMD EPYC).", "RPBE single point on a slab in our DFT code, with a search for lower electronic states, 2 runs (66 to 69 atoms): 34 to 182 s each on 16 vCPUs (AMD EPYC, Intel Xeon).", "searches for saddles and their ends with a learned potential, and not DFT (69 atoms): 10 s on one shared H100.", "rev-vdW-DF2 force constants of an adsorbate by finite differences in our DFT code (69 atoms): 285 s on 16 vCPUs (AMD EPYC)."]}